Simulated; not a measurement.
{"formula": "K3La2AcS6", "space_group": "C2/m", "property": "relaxed structure and formation energy", "method": {"name": "r²SCAN+rVV10", "program": "dft", "known_error": "On compounds with a large volume per atom in our tests, it missed measured formation enthalpies by 0.06 eV per atom and volumes by 1.7% on average."}, "notes": ["A learned potential took the relaxation's first steps, and DFT finished it. No distortion of lower symmetry was looked for, except any that an order of spins or orbitals brings, so the crystal may be unstable against one.", "The values with spin–orbit coupling rest on a further run, with no atom moved. All the others leave it out.", "The hull is built from a list of measured and predicted phases of these elements, in the same method. Most of those were relaxed by a learned potential and then loosely by DFT, which in a few left the potential's cell as it was.", "A label such as K1 counts that element's sites, in the structure's order.", "The formation energy is relative to bcc K, double hcp La, fcc Ac and orthorhombic S₈.", "Our list of phases has no other structure of this formula, so none was compared.", "Actinium has no stable isotope, so this crystal is radioactive.", "The gap in r²SCAN+rVV10 is typically 20 to 30% too narrow, by our tests."], "values": {"formation_energy_eV_per_atom": -2.198, "energy_above_hull_meV_per_atom": 2, "cohesive_energy_eV_per_atom": 4.99, "band_gap_eV": 3.02, "gap_is_direct": false, "least_direct_gap_eV": 3.12, "density_g_per_cm3": 3.84, "volume_Å3_per_atom": 29.35, "magnetic_order": "none", "formation_energy_with_spin_orbit_eV_per_atom": -2.198, "band_gap_with_spin_orbit_eV": 2.97, "least_direct_gap_with_spin_orbit_eV": 3.08, "dimensions_of_bonding": 3, "is_polar": false, "nearest_neighbours_Å": {"La–S": 2.92, "Ac–S": 2.98, "K–S": 3.2}, "neighbours": {"K1": "6 S (2 at 3.20 and 4 at 3.27 Å) [KS₆ octahedron, angles 83 to 97°]", "K2": "6 S (2 at 3.21, 2 at 3.26 and 2 at 3.27 Å) [KS₆ octahedron, angles 83 to 97°]", "La": "6 S at 2.92 Å [LaS₆ octahedron, angles 84 to 94°]", "Ac": "6 S (4 at 2.98 and 2 at 2.99 Å) [AcS₆ octahedron, angles 85 to 95°]", "S1": "2 La at 2.92 Å, 1 Ac at 2.99 Å and 3 K (1 at 3.20 and 2 at 3.26 Å)", "S2": "2 La at 2.92 Å, 1 Ac at 2.98 Å and 3 K (1 at 3.21 and 2 at 3.27 Å)"}, "lowest_mixture_of_other_formulas": [{"formula": "KLaS2", "space_group": "R-3m", "share_of_atoms": 0.667, "formation_energy_eV_per_atom": -2.205, "structure_is_from": "the Materials Project"}, {"formula": "KAcS2", "space_group": "R-3m", "share_of_atoms": 0.333, "formation_energy_eV_per_atom": -2.193, "structure_is_by_analogy": true}], "energy_above_that_mixture_meV_per_atom": 2}, "structure": {"cell": {"a": 7.482, "b": 12.961, "c": 7.681, "beta": 108.96}, "sites": [["K", "2a", 0, 0, 0], ["K", "4g", 0, 0.3335, 0], ["La", "4h", 0, 0.1667, 0.5], ["Ac", "2d", 0, 0.5, 0.5], ["S", "4i", 0.2309, 0, 0.7144], ["S", "8j", 0.2416, 0.3297, 0.7137]], "relaxed_in": "r²SCAN+rVV10", "before_relaxation": {"source": "a calculated one from the Alexandria database", "space_group": "C2/m", "cell": {"a": 7.524, "b": 13.032, "c": 7.794, "beta": 108.77}, "sites": [["K", "2a", 0, 0, 0], ["K", "4g", 0, 0.3331, 0], ["La", "4h", 0, 0.1667, 0.5], ["Ac", "2d", 0, 0.5, 0.5], ["S", "4i", 0.2293, 0, 0.71], ["S", "8j", 0.2401, 0.3297, 0.7093]]}}, "notes_on_the_results": {"notes": ["Through its 6 S, La shares edges with 3 La and 3 Ac. Through its 6 S, Ac shares edges with 6 La. That count leaves out K.", "No moments survive from a start with parallel spins.", "The band gap is indirect, from Γ to the zone-boundary point k = (0, 1, 0). The least direct gap lies at the zone-boundary point k = (0.5, 0.5, −0.5). Here k is in the reciprocal axes of the conventional cell."]}, "run_times": {"relaxation_and_ground_state": ["The learned potential PET-MAD, first guess at the structure, which DFT may not use (12 atoms): 20 s on 4 vCPUs (AMD EPYC).", "r²SCAN+rVV10 single point, 2 runs (12 atoms, 3×3×3 k-mesh): 24 s and 43 s (spin-polarised) on 4 vCPUs (AMD EPYC).", "r²SCAN+rVV10 single point (12 atoms, 5×5×5 k-mesh): 13 s on 16 vCPUs (AMD EPYC).", "r²SCAN+rVV10 relaxation (12 atoms, 3×3×3 k-mesh, 5 steps): 19 s on 16 vCPUs (AMD EPYC).", "r²SCAN+rVV10 single point with band energies (12 atoms, 3×3×3 k-mesh, bands at 77 k-points): 12 s on 16 vCPUs (AMD EPYC).", "r²SCAN+rVV10 single point with band energies (12 atoms, 3×3×3 k-mesh, bands at 24 k-points): 29 s on 4 vCPUs (AMD EPYC).", "r²SCAN+rVV10+SOC single point with band energies (12 atoms, 3×3×3 k-mesh, bands at 11 k-points): 45 s on 16 vCPUs (AMD EPYC).", "Together these used 31 vCPU-minutes."]}}